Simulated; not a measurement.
{"material": "amorphous SiO₂/largely crystalline HfO₂ with an oxide layer of 75% Yb and 25% Mg", "family": "dipole layers between amorphous silica and largely crystalline hafnia", "design": {"dopant": "Mg", "codopant": "Yb", "share": 75}, "added_cations_1e14_per_cm2": {"Mg": 1.81, "Yb": 5.44}, "method": "Learned potentials made this structure. NEP89 quenched the two films, and PET-MAD relaxed them, and then, with every mass set to 25 u, melted the middle of the stack at 5000 K, held it at 3200 K for 4.5 ps, cooled it to 1400 K in 9 ps and then to 100 K, and relaxed it. r²SCAN in VASP at 420 eV (PAW, Γ point, dipole correction) then relaxed it for up to 12 steps, towards 0.12 eV/Å. Atoms tagged 0 stayed where the potentials put them, and those tagged 2 moved as one body. A threshold shift is the vacuum step of a blank, which is the same stack with a layer of HfO₂, less this stack's. The learned potential is poor for open 4f shells, so it melted Lu in place of Yb, and only the DFT relaxation tells the two apart. There Yb is trivalent, with its 4f electrons held in the core, so their levels are left out of the gap. Our DFT code has no PAW file of Eu, Gd or Yb with 4f in the core, so VASP calculated these cells. The undoped ones are our DFT code's.", "check_against_measurements": "This method missed its check: for six elements, differences between mean shifts were 0.32 V off, where 0.25 was allowed and predicting no change gives 0.44. That supports a large change's direction, and not its size. The other quantities are unchecked. No measured shift was compared for Yb.", "limits": "There is no silicon channel, gate metal or fixed charge, and the layer was put at the interface by hand. The potentials have no explicit long-range electrostatics. PET-MAD's energies favour large dipoles more than r²SCAN's do, so it probably exaggerates differences between layers. The slab's free faces can set its gap. The melt's height is fixed by an assumed volume for each oxide, which the added thickness mostly repeats.", "note": "This is one small glass. Its step scatters from glass to glass by 0.6 to 1.2 V, depending on the layer, so only the mean of many is a prediction. A state's shares are of its weight inside VASP's PAW spheres, and another division would give other shares.", "zero_of_the_shifts": "The blank only adds HfO₂ to HfO₂, which should shift nothing, yet its vacuum step lies 0.26 ± 0.05 V from that of the stack with no layer, for an unknown cause. So the zero of these shifts is unsure by about that much, and those from the blank were mostly more negative than the measured ones.", "threshold_shift_of_all_cells_V": {"mean": -0.277, "standard_error": 0.067, "cells": 126, "mean_from_the_stack_with_no_layer": -0.003}, "left_out_of_the_mean_because": "the gap was under 0.2 eV", "r2SCAN": {"vacuum_step_hafnia_less_silica_eV": -1.448, "slab_gap_eV": 0.029, "highest_filled_state_shares": {"Si": 0.0, "O": 0.96, "Hf": 0.03, "Yb": 0.01, "Mg": 0.0}, "lowest_empty_state_shares": {"Si": 0.0, "O": 0.95, "Hf": 0.03, "Yb": 0.02, "Mg": 0.0}, "threshold_shift_V": -0.33, "largest_force_left_eV_per_angstrom": 0.396, "dopants": {"Mg": {"effective_coordination_number": 4.76, "oxygen_bond_angstrom": 2.063, "share_of_its_oxygens_on_Si": 0.71, "share_of_its_oxygens_on_Hf": 0.29}, "Yb": {"effective_coordination_number": 5.49, "oxygen_bond_angstrom": 2.235, "share_of_its_oxygens_on_Si": 0.26, "share_of_its_oxygens_on_Hf": 0.78}}, "Si_O_Si_bridges": 42, "oxygens_on_one_Si": 10, "O_O_bonds": 0}, "structure_from_the_learned_potentials": {"cell_angstrom": [10.5, 10.5, 29.0], "elements": "Si O O Si O O O O O O O O O O Si O O O O Si O Si O Si O O O Si O O Si O Si Si O O O O O Si O O Si Si Si Si Si O O O O O O Si Si O O O Si Si Si Si O O O O O O Si Si O O O O O Hf O O Hf Hf O O O Hf Hf O Hf O Hf O O Hf O O O O O O O O O O Hf Hf O Hf O Hf Hf Hf O O Hf O O O O O O O O Hf O O O O O O Hf O O Hf O Hf Hf O Hf O Hf Hf Hf O O O O Yb Mg O O Yb Yb O Yb Mg O O O Yb O O O O Yb", "tags": "0110000011001011011111110101001001100110111010111110011011000011000001101222211212122212221112222212212111211111211122111211212112221111222121221111111111111111111", "positions_angstrom": [[5.218, 5.362, 8.016], [1.167, 6.416, 11.992], [8.231, 3.822, 9.328], [4.324, 3.213, 6.127], [1.137, 1.319, 5.943], [6.629, 0.207, 6.145], [0.399, 10.289, 8.097], [4.559, 6.758, 7.457], [3.938, 10.097, 14.307], [4.46, 1.782, 11.802], [2.836, 3.386, 5.485], [2.194, 7.564, 6.673], [0.805, 8.222, 10.021], [7.838, 1.337, 8.263], [1.798, 3.592, 9.314], [9.701, 6.096, 10.031], [4.456, 1.588, 6.256], [8.926, 9.155, 9.673], [6.923, 7.503, 10.654], [7.866, 2.371, 12.59], [4.219, 6.828, 10.812], [4.228, 9.974, 9.393], [3.135, 0.496, 9.907], [5.406, 2.998, 11.274], [0.028, 6.51, 5.524], [8.222, 1.8, 11.044], [10.154, 7.907, 7.678], [0.114, 7.066, 11.011], [5.563, 3.87, 5.251], [4.366, 4.037, 7.55], [2.436, 10.039, 13.63], [4.326, 9.26, 6.304], [7.028, 4.199, 5.953], [9.519, 4.786, 9.13], [9.403, 7.8, 11.846], [3.38, 8.829, 8.669], [7.637, 2.713, 6.161], [5.051, 9.354, 10.613], [2.66, 4.988, 9.457], [1.472, 2.885, 6.222], [4.722, 6.657, 16.099], [7.459, 9.584, 12.013], [5.461, 7.904, 11.257], [0.607, 7.782, 6.355], [9.168, 3.976, 14.581], [0.201, 0.11, 6.476], [8.188, 8.564, 11.05], [4.486, 4.307, 11.176], [6.557, 3.327, 12.315], [2.422, 3.356, 15.758], [5.156, 7.994, 12.816], [1.792, 2.91, 7.813], [9.182, 0.542, 6.164], [4.153, 5.38, 10.031], [7.651, 2.319, 9.595], [9.522, 5.233, 7.574], [6.043, 2.564, 9.832], [2.233, 2.685, 10.58], [10.381, 8.952, 8.91], [7.81, 1.194, 6.661], [5.103, 0.162, 6.697], [3.623, 8.076, 7.244], [0.246, 3.847, 9.544], [2.634, 6.033, 14.337], [5.194, 0.178, 8.305], [0.514, 9.245, 5.64], [6.644, 5.122, 7.248], [0.252, 3.848, 5.748], [9.777, 5.136, 5.987], [2.968, 1.403, 11.218], [7.181, 0.443, 17.872], [8.309, 4.967, 5.265], [4.387, 0.213, 17.321], [5.465, 8.56, 21.924], [5.466, 5.841, 21.74], [1.968, 7.096, 23.322], [1.967, 5.842, 21.74], [7.19, 3.528, 17.8], [0.792, 2.903, 16.795], [5.463, 1.84, 23.313], [7.166, 10.152, 20.193], [3.713, 0.547, 23.678], [0.221, 9.752, 20.088], [7.214, 9.678, 22.21], [0.215, 4.433, 22.227], [1.962, 3.315, 21.931], [8.934, 0.161, 19.45], [7.211, 2.987, 23.747], [8.962, 1.84, 23.316], [8.964, 3.318, 21.935], [0.629, 7.078, 19.523], [5.435, 0.135, 19.069], [7.943, 7.113, 16.399], [7.214, 8.242, 23.744], [1.958, 0.592, 21.727], [8.969, 5.846, 21.746], [8.961, 0.593, 21.727], [1.967, 8.562, 21.923], [2.1, 8.95, 17.5], [0.212, 2.987, 23.749], [5.463, 0.589, 21.726], [3.256, 7.008, 19.513], [3.714, 4.43, 22.22], [1.994, 8.597, 19.419], [9.779, 2.635, 15.386], [5.503, 3.925, 19.142], [3.716, 8.244, 23.742], [3.176, 5.304, 16.047], [8.931, 3.917, 19.113], [7.615, 9.037, 16.878], [8.689, 5.924, 18.649], [9.04, 3.405, 13.048], [5.466, 7.094, 23.323], [4.817, 2.024, 19.126], [9.946, 4.254, 17.4], [3.9, 9.48, 20.021], [7.211, 0.546, 23.683], [3.718, 5.799, 23.695], [1.375, 0.076, 14.714], [1.999, 3.408, 18.407], [7.219, 4.122, 20.21], [3.716, 9.678, 22.206], [9.306, 1.934, 18.589], [0.275, 7.942, 15.617], [7.216, 5.799, 23.7], [7.173, 7.491, 20.427], [8.966, 8.565, 21.932], [1.783, 5.841, 17.349], [9.052, 7.27, 19.958], [5.465, 3.314, 21.928], [0.223, 5.8, 23.703], [1.961, 1.84, 23.314], [1.315, 1.064, 17.239], [5.332, 7.4, 19.742], [0.591, 9.813, 16.283], [3.756, 4.487, 20.103], [0.216, 9.68, 22.208], [0.21, 0.545, 23.683], [8.968, 7.097, 23.328], [1.953, 5.237, 19.371], [7.214, 4.432, 22.225], [6.297, 9.375, 15.426], [3.712, 2.988, 23.744], [0.22, 8.243, 23.742], [8.922, 8.788, 18.547], [4.333, 8.884, 16.222], [0.822, 6.869, 13.972], [10.08, 5.306, 14.772], [2.083, 8.536, 13.242], [3.49, 2.134, 17.367], [6.523, 5.478, 16.598], [9.12, 10.332, 16.305], [9.997, 6.329, 16.767], [3.158, 7.026, 12.712], [7.69, 4.106, 15.27], [5.774, 5.879, 18.622], [2.263, 0.606, 12.388], [6.039, 10.077, 13.476], [7.384, 1.331, 13.734], [0.162, 4.445, 20.131], [5.787, 8.62, 18.142], [4.654, 4.009, 17.102], [7.988, 1.99, 16.478]]}, "structure_after_r2SCAN": {"cell_angstrom": [10.5, 10.5, 29.0], "elements": "Si O O Si O O O O O O O O O O Si O O O O Si O Si O Si O O O Si O O Si O Si Si O O O O O Si O O Si Si Si Si Si O O O O O O Si Si O O O Si Si Si Si O O O O O O Si Si O O O O O Hf O O Hf Hf O O O Hf Hf O Hf O Hf O O Hf O O O O O O O O O O Hf Hf O Hf O Hf Hf Hf O O Hf O O O O O O O O Hf O O O O O O Hf O O Hf O Hf Hf O Hf O Hf Hf Hf O O O O Yb Mg O O Yb Yb O Yb Mg O O O Yb O O O O Yb", "tags": "0110000011001011011111110101001001100110111010111110011011000011000001101222211212122212221112222212212111211111211122111211212112221111222121221111111111111111111", "positions_angstrom": [[5.218, 5.362, 8.016], [1.229, 6.451, 11.94], [8.21, 3.828, 9.33], [4.324, 3.213, 6.127], [1.137, 1.319, 5.943], [6.629, 0.207, 6.145], [0.399, 10.289, 8.097], [4.559, 6.758, 7.457], [3.912, 10.173, 14.226], [4.451, 1.81, 11.806], [2.836, 3.386, 5.485], [2.194, 7.564, 6.673], [0.821, 8.206, 9.998], [7.838, 1.337, 8.263], [1.789, 3.624, 9.288], [9.67, 6.085, 10.052], [4.456, 1.588, 6.256], [8.945, 9.168, 9.698], [6.969, 7.542, 10.694], [7.897, 2.418, 12.544], [4.258, 6.869, 10.783], [4.227, 9.982, 9.379], [3.148, 0.521, 9.89], [5.404, 3.021, 11.26], [0.028, 6.51, 5.524], [8.197, 1.792, 11.028], [10.154, 7.907, 7.678], [0.123, 7.058, 10.969], [5.563, 3.87, 5.251], [4.366, 4.037, 7.55], [2.416, 10.113, 13.556], [4.326, 9.26, 6.304], [7.028, 4.199, 5.953], [9.503, 4.782, 9.122], [9.461, 7.816, 11.867], [3.38, 8.829, 8.669], [7.637, 2.713, 6.161], [5.082, 9.4, 10.61], [2.644, 5.033, 9.442], [1.472, 2.885, 6.222], [4.682, 6.761, 15.992], [7.529, 9.629, 12.049], [5.491, 7.944, 11.241], [0.607, 7.782, 6.355], [9.224, 4.098, 14.406], [0.201, 0.11, 6.476], [8.239, 8.592, 11.08], [4.515, 4.352, 11.157], [6.553, 3.335, 12.314], [2.37, 3.462, 15.658], [5.158, 8.06, 12.8], [1.792, 2.91, 7.813], [9.182, 0.542, 6.164], [4.136, 5.416, 10.012], [7.636, 2.32, 9.57], [9.522, 5.233, 7.574], [6.026, 2.569, 9.826], [2.264, 2.741, 10.558], [10.381, 8.952, 8.91], [7.81, 1.194, 6.661], [5.103, 0.162, 6.697], [3.623, 8.076, 7.244], [0.238, 3.857, 9.543], [2.657, 6.087, 14.235], [5.194, 0.178, 8.305], [0.514, 9.245, 5.64], [6.644, 5.122, 7.248], [0.252, 3.848, 5.748], [9.777, 5.136, 5.987], [2.968, 1.447, 11.174], [7.232, 0.609, 17.673], [8.309, 4.967, 5.265], [4.478, 0.377, 17.155], [5.539, 8.763, 21.669], [5.54, 6.044, 21.485], [2.043, 7.299, 23.067], [2.042, 6.045, 21.485], [7.231, 3.677, 17.601], [0.74, 2.954, 16.662], [5.537, 2.043, 23.058], [7.265, 10.303, 19.96], [3.788, 0.75, 23.423], [0.311, 9.957, 19.832], [7.288, 9.881, 21.955], [0.29, 4.636, 21.973], [2.037, 3.518, 21.676], [9.018, 0.325, 19.193], [7.286, 3.191, 23.492], [9.036, 2.043, 23.061], [9.039, 3.522, 21.68], [0.702, 7.284, 19.354], [5.528, 0.311, 18.902], [7.962, 7.252, 16.24], [7.288, 8.445, 23.489], [2.033, 0.795, 21.472], [9.043, 6.05, 21.491], [9.036, 0.796, 21.472], [2.041, 8.765, 21.669], [2.226, 9.087, 17.341], [0.287, 3.19, 23.494], [5.538, 0.792, 21.471], [3.329, 7.212, 19.364], [3.789, 4.633, 21.965], [2.077, 8.807, 19.268], [9.832, 2.754, 15.222], [5.577, 4.074, 18.947], [3.791, 8.447, 23.488], [3.19, 5.374, 15.965], [8.977, 4.064, 18.885], [7.637, 9.167, 16.723], [8.766, 6.071, 18.459], [9.078, 3.485, 12.899], [5.54, 7.297, 23.068], [4.863, 2.185, 18.938], [10.003, 4.402, 17.214], [3.949, 9.703, 19.804], [7.286, 0.749, 23.428], [3.792, 6.002, 23.44], [1.341, 0.138, 14.636], [2.066, 3.662, 18.178], [7.281, 4.313, 19.984], [3.79, 9.882, 21.951], [9.405, 2.105, 18.34], [0.378, 8.045, 15.542], [7.29, 6.002, 23.445], [7.243, 7.642, 20.218], [9.04, 8.768, 21.677], [1.824, 6.016, 17.226], [9.121, 7.431, 19.752], [5.54, 3.518, 21.674], [0.297, 6.003, 23.448], [2.036, 2.043, 23.06], [1.411, 1.171, 17.155], [5.402, 7.526, 19.552], [0.636, 9.894, 16.232], [3.807, 4.681, 19.867], [0.291, 9.884, 21.953], [0.284, 0.749, 23.428], [9.042, 7.3, 23.073], [2.003, 5.508, 19.231], [7.289, 4.636, 21.97], [6.304, 9.503, 15.304], [3.787, 3.191, 23.489], [0.294, 8.446, 23.487], [8.98, 8.925, 18.356], [4.355, 9.019, 16.147], [0.829, 6.986, 13.852], [10.117, 5.438, 14.609], [2.099, 8.583, 13.186], [3.521, 2.231, 17.212], [6.573, 5.592, 16.381], [9.178, 10.454, 16.202], [9.984, 6.442, 16.594], [3.192, 7.086, 12.604], [7.755, 4.232, 15.1], [5.811, 6.018, 18.408], [2.212, 0.647, 12.318], [6.035, 10.174, 13.372], [7.461, 1.428, 13.772], [0.232, 4.636, 19.89], [5.854, 8.784, 17.981], [4.681, 4.125, 16.898], [7.958, 2.075, 16.203]]}, "run_times": ["melt and quench of 2 cells with the learned potential PET-MAD, 64 runs (163 atoms): 2,110 to 5,695 s each on 4 vCPUs (AMD EPYC, Intel Xeon).", "r²SCAN relaxation in VASP, 128 runs (163 atoms): 940 to 15,876 s each on 16 vCPUs (AMD EPYC, Intel Xeon).", "HSE06 single point in VASP, 4 runs (163 atoms): 1,570 to 2,206 s each on 16 vCPUs (AMD EPYC)."]}